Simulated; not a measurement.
{"formula": "BaAgBiSe3", "space_group": "P2_1/m", "property": "Seebeck coefficient against doping and temperature", "of": {"carriers": "holes"}, "method": {"name": "Boltzmann equation at a constant relaxation time, on r²SCAN's bands with spin–orbit coupling and without rVV10", "program": "The DFT code and BoltzTraP2 26.3.1", "known_error": "In our tests on 18 doped crystals with gaps under 1 eV in r²SCAN, it missed 76 measured coefficients by 24 μV/K in the median, and nine in ten by under 100. Our checks add no k-points between the lines that a note describes, so a value can occasionally be off by several times what they show, above all where many bands cross near an edge, as in a supercell."}, "notes": ["The undoped values hang on the gap, and the coefficient above all on the assumption that electrons and holes have the same relaxation time. At 300 K they hold only for a perfect crystal, since a real one's defects can outnumber so few carriers.", "Each mass is that of one parabolic band with as many holes and the same conductivity or Seebeck coefficient. Those are of the holes alone, and count the undoped crystal's own among them.", "While one sign of carrier conducts, the coefficient depends on how the relaxation time changes with energy, and not on its length. The second set of values has scattering in proportion to the density of states, which in doped crystals missed measurements by more, nearly always falling short, and sometimes had the wrong sign.", "The highest power factor is sought among the dopings of 10¹⁷ to 10²¹ per cm³ that give the coefficient the carriers' own sign, and leave the Fermi level within 0.5 eV of the gap.", "Doping only moves the Fermi level in the static crystal's bands, which is crude at 10²¹ per cm³. Phonon drag and polarons are left out, and whether the crystal can be so doped or so heated isn't calculated.", "The remaining notes are on the crystal's structure and ground state.", "r²SCAN+rVV10 puts Cu's and Ag's filled d levels too high, so such a compound's gap is typically 0.6 to 1.1 eV too narrow, and can close.", "With spin–orbit coupling a gap in r²SCAN+rVV10 is usually too narrow, so it needn't be nearer the real one than the gap without."], "caution": "Some of these results are doubtful; see the notes after them.", "values": {"net_doping_per_cm3": [1e+18, 1e+19, 1e+20, 1e+21], "seebeck_coefficient_microvolt_per_K": {"300 K": [601, 403, 206, 20], "600 K": [410, 450, 254, 55], "900 K": [-198, 209, 281, 93]}, "seebeck_coefficient_with_scattering_by_density_of_states_microvolt_per_K": {"300 K": [591, 393, 199, 27], "600 K": [-55, 438, 255, 43], "900 K": [-360, -130, 259, 63]}, "seebeck_coefficient_by_axis_microvolt_per_K": {"best conducting": {"300 K": [605, 406, 210, 18], "600 K": [451, 451, 254, 46], "900 K": [-160, 241, 276, 76]}, "second": {"300 K": [561, 362, 160, 37], "600 K": [2, 404, 218, 172], "900 K": [-378, -121, 294, 218]}, "third": {"300 K": [663, 466, 275, 93], "600 K": [547, 624, 430, 184], "900 K": [null, 535, 468, 227]}}, "conductivity_over_relaxation_time_1e18_per_ohm_m_s": {"300 K": [0.021, 0.21, 2.0, 14], "600 K": [0.023, 0.18, 1.7, 13], "900 K": [0.22, 0.22, 1.5, 11]}, "conductivity_over_relaxation_time_by_axis_1e18_per_ohm_m_s": {"best conducting": {"300 K": [0.058, 0.58, 5.6, 41], "600 K": [0.061, 0.5, 4.8, 35], "900 K": [0.53, 0.58, 4.1, 30]}, "second": {"300 K": [0.0056, 0.056, 0.5, 1.0], "600 K": [0.0063, 0.033, 0.3, 1.8], "900 K": [0.12, 0.069, 0.25, 2.5]}, "third": {"300 K": [0.00021, 0.0021, 0.022, 0.49], "600 K": [0.00056, 0.0044, 0.046, 0.88], "900 K": [0.0072, 0.011, 0.094, 1.3]}}, "undoped_seebeck_coefficient_microvolt_per_K": {"300 K": -635, "600 K": -343, "900 K": -241}, "undoped_seebeck_coefficient_with_scattering_by_density_of_states_microvolt_per_K": {"300 K": -1042, "600 K": -538, "900 K": -365}, "undoped_seebeck_coefficient_by_axis_microvolt_per_K": {"best conducting": {"300 K": -538, "600 K": -288, "900 K": -209}, "second": {"300 K": -963, "600 K": -550, "900 K": -386}, "third": {"300 K": -972, "600 K": -282, "900 K": null}}, "undoped_conductivity_over_relaxation_time_1e18_per_ohm_m_s": {"300 K": 1.9e-05, "600 K": 0.021, "900 K": 0.24}, "undoped_conductivity_over_relaxation_time_by_axis_1e18_per_ohm_m_s": {"best conducting": {"300 K": 4.4e-05, "600 K": 0.048, "900 K": 0.56}, "second": {"300 K": 1.2e-05, "600 K": 0.013, "900 K": 0.14}, "third": {"300 K": 6.7e-07, "600 K": 0.00053, "900 K": 0.0072}}, "undoped_carriers_of_each_sign_per_cm3": {"300 K": 190000000000000.0, "600 K": 2.5e+17, "900 K": 3.3e+18}, "fermi_level_below_the_valence_band_top_eV": {"300 K": [-0.13, -0.07, 0.0, 0.15], "600 K": [-0.3, -0.18, -0.05, 0.15], "900 K": [-0.38, -0.3, -0.12, 0.13]}, "conductivity_mass_in_electron_masses": {"300 K": [1.3, 1.3, 1.4, 2.0], "600 K": [1.6, 1.6, 1.6, 2.2], "900 K": [1.9, 1.9, 1.9, 2.5]}, "seebeck_mass_in_electron_masses": {"300 K": [2.3, 2.3, 2.2, 0.66], "600 K": [1.7, 1.7, 1.6, 0.93], "900 K": [1.4, 1.4, 1.4, 1.1]}, "highest_power_factor_over_relaxation_time_1e10_W_per_m_K2_s": {"300 K": 8.9, "600 K": 13, "900 K": 15}, "doping_at_that_power_factor_per_cm3": {"300 K": 1e+20, "600 K": 2e+20, "900 K": 3e+20}, "seebeck_coefficient_at_that_power_factor_microvolt_per_K": {"300 K": 174, "600 K": 187, "900 K": 188}, "gap_of_these_bands_eV": 0.64}, "structure": {"cell": {"a": 8.703, "b": 4.304, "c": 9.486, "beta": 105.05}, "sites": [["Ag", "2e", 0.0828, 0.25, 0.0867], ["Ba", "2e", 0.2004, 0.25, 0.7516], ["Bi", "2e", 0.6769, 0.25, 0.6541], ["Se", "2e", 0.1002, 0.25, 0.3778], ["Se", "2e", 0.5547, 0.25, 0.3395], ["Se", "2e", 0.7536, 0.25, 0.9782]], "relaxed_in": "r²SCAN+rVV10", "starting_structure": "a calculated one from the Alexandria database"}, "ground_state": {"method": "r²SCAN+rVV10", "program": "dft", "energy_above_hull_meV_per_atom": 8, "magnetic_order": "none"}, "notes_on_the_results": {"notes": ["The undoped crystal's own electrons and holes change the coefficient by 10 μV/K or more up to 10¹⁸ per cm³ at 600 K and up to 10¹⁹ at 900 K, and the second set's often at heavier doping and lower temperature too. Those values, of which some even have their sign reversed, hang on the gap, and on giving electrons and holes the same relaxation time. r²SCAN usually makes a gap too narrow. HSE06 gives these bands a gap of 1.00 eV.", "The bands have a gap of 0.64 eV, against a gap of 1.19 eV without spin–orbit coupling.", "Within 0.3 eV of their top, the valence bands have maxima at Γ (one valley) and at a point near k = (0, 0.13, 0.5) (2 valleys, 0.30 eV lower). Here k is in the reciprocal axes of the conventional cell. Valleys with a barrier of under 15 meV between them count as one. Where two bands cross, the interpolation can make the crossing look like a valley.", "The sums count the calculated bands' states within 1.2 eV of the band edges, with BoltzTraP2's limit on the Fermi function's argument (fd._FD_XMAX) set to 60. For the second set, our script finds the mean squared velocity at each energy in bins of 0.005 meV, on up to eight randomly shifted k-meshes.", "BoltzTraP2 interpolated the bands from 1,089 k-points that symmetry leaves distinct, and misses further points near the edges by about 1 meV. The crystal's lattice planes lie up to 9.2 Å apart, so each k-point near a band edge was put on a line of 16 across the zone, at right angles to those planes. As a check, the sums were repeated with lines of half as many, and with a Fourier series that is smoother from one line to the next, each time with other random shifts. That changes the given tables of Seebeck coefficients and conductivities by 5% or less, with a coefficient's size taken as at least 86 μV/K and at most 500. Any that it changes by over 5%, or doesn't give, is null, as is an axis's coefficient wherever its conductivity is. So is any mass or power factor that rests on one, or itself changes by over 10%, or whose best doping isn't settled.", "The values without an axis are for grains of all orientations side by side. In so low a symmetry the axes are the conductivity's principal ones, which are found anew at each doping and temperature. It can conduct under 5% as well along the second and along the third as it does at best, so the coefficient there is of little use, and a few carriers of the other sign can set it."]}, "run_times": {"this_property": ["r²SCAN single point, 2 runs (12 atoms): 16 s (30 k-points) and 25 s (120 k-points) on 4 vCPUs (AMD EPYC).", "r²SCAN single point with band energies (12 atoms, 30 k-points, bands at 73 k-points): 14 s on 16 vCPUs (AMD EPYC).", "r²SCAN single point with band energies (12 atoms, 30 k-points, bands at 45 k-points): 26 s on 4 vCPUs (AMD EPYC).", "r²SCAN+SOC single point with band energies, 5 runs (12 atoms, 30 k-points): from 24 s (bands at 39 k-points) to 71 s (bands at 114 k-points) on 16 vCPUs (AMD EPYC), summing to 4.1 min.", "r²SCAN+SOC single point with band energies, 4 runs (12 atoms, 30 k-points): from 2.3 min to 3.9 min (both of those: bands at 178 k-points) on 16 vCPUs (Intel Xeon), summing to 14 min.", "BoltzTraP2, band interpolation and Boltzmann transport, 3 runs (12 atoms, 9 bands): from 39 s to 60 s (both of those: 1,089 irreducible k-points) on 4 vCPUs (AMD EPYC), summing to 2.5 min.", "BoltzTraP2, band interpolation and search for valleys (12 atoms, 9 bands, 385 irreducible k-points): 10 s on 4 vCPUs (AMD EPYC).", "Together these used 5.1 vCPU-hours."]}}